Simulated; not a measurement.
{"step": "SiHCl* → SiH* + Cl*", "face": "Cu(111)", "about": "Part of a network of reactions for the thermal atomic layer deposition of Cu on itself. The slab was cut from the crystal at rev-vdW-DF2's lattice (a = 3.608 Å), and is 6.2 Å thick, with its lowest 50% of atoms held. In rev-vdW-DF2's tests of this slab with Cl, CO and an adatom, a finer k-mesh than the energies' moved an energy of adsorption by up to 0.02 eV (1.4%), a wider cell (where the site was the same) by 0.03 eV (2.2%), and more held layers by 0.04 eV (3.0%), where the percentages are of those energies' mean size.", "method": "Plane-wave PAW DFT in our DFT code. rev-vdW-DF2 made the structures and vibrations, from starts that learned potentials proposed, and r²SCAN+rVV10, optB88-vdW and RPBE are single points on those structures. optB88-vdW is close kin to rev-vdW-DF2, so their agreement shows little, and RPBE has no dispersion, so it binds large fragments too weakly. A star marks what is adsorbed. Each fragment is alone in its cell on a clean face, where a film that grows is crowded and rough. Energies are electronic, with no zero-point energy unless they say so. The slab is Cu64, with its lowest 32 atoms held, in a cell of 0.90 nm² by 22.5 Å, with a dipole correction. Its k-mesh is 2×2 shifted for structures and 4×4 shifted for energies, which are extrapolated from a Gaussian smearing of 0.2 eV. Each energy had a search for lower electronic states. rev-vdW-DF2's also tested for a magnet, and the other methods have spin only where it found one. Wavenumbers are with the slab held still, so by the reduced mass the stretch of a bond to one of its atoms is too low, by up to about half where that atom is much the lighter. Reactants and products are each at their lowest found, and apart, from runs that aren't among those timed here. Atoms count as bonded within 1.22 times the sum of their covalent radii plus 0.1 Å, and hollows of different stacking aren't told apart.", "search": "The learned potential PET-MAD began 18 scans and 40 guesses with the bonds half made, and refined the lowest, which it also tried at 24 other places. Another learned potential climbed from 32 copies of the lowest tops. DFT tried 3 of the lowest paths, and a lower one may exist. Moves between sites and conformers are taken to be faster than the step. One calculator jumped between all these structures, which is the likely cause of any warning on its trajectory's energy.", "known_errors": ["Against 15 barriers of small molecules on Ru, Rh, Ir and NiAl, derived from measurements (three are those of functionals that match molecular beams, one of them RPBE), the mean absolute error was 0.41 eV (46% of the mean size) in rev-vdW-DF2, 0.50 (55%) in r²SCAN+rVV10, 0.35 (39%) in optB88-vdW and 0.16 (18%) in RPBE. On average rev-vdW-DF2 put the 7 from the gas 0.56 eV (77%) too low, the 5 splittings on the surface 0.29 eV (31%) too low and the 3 recombinations 0.28 eV (22%) too high. In rev-vdW-DF2, 29 differences between them of over 0.2 eV (0.87 on average) were 58% off, and 86% had the right sign. So rev-vdW-DF2 missed our pass mark (0.2 eV and 25%, with differences under 50% off and 85% right in sign). RPBE met it. Trends between faces are barely tested. No measured case had a halogen, a precursor or a large ligand, or was on Mo or a silicide.", "A random 162 steps were searched again on PET-MAD alone, about three times as hard and from another seed. In rev-vdW-DF2 its top was over 0.1 eV lower (about 14% of a typical barrier) in 24, and that much higher in 11. Only 10 of the lower ones were converged saddles that lead to the products, and those were at most 0.5 eV lower.", "As a test of the program alone, VASP made r²SCAN+rVV10 single points on the same structures for 1099 steps of smaller fragments without spin. Its barriers differed from our DFT code's by a mean 0.004 eV (0.6% of their mean size), and by at most 0.03."], "outcome": "The top is a saddle that was converged on DFT's forces, with a negative curvature along its mode. DFT relaxations from its two sides gave the structures before and after it. Those could stop at 0.05 eV/Å, so either may be a shelf and no true minimum.", "top_above_the_reactants_eV": {"rev-vdW-DF2": 0.29, "r²SCAN+rVV10": 0.19, "optB88-vdW": 0.33, "RPBE": 0.54, "range": "0.35 eV, 104% of their mean size (0.14 eV without RPBE)"}, "reaction_energy_eV": {"rev-vdW-DF2": -0.07, "r²SCAN+rVV10": -0.31, "optB88-vdW": -0.02, "RPBE": 0.19, "range": "0.50 eV, 339% of their mean size (0.29 eV without RPBE)", "signs": "differ, but only by RPBE's"}, "rates": {"about": "By transition-state theory, at kT/h over the highest in free energy of the top and the two sides, with no tunnelling, diffusion or count of equivalent paths. Where two fragments meet, a constant is per site, and is to be multiplied by both coverages. The adsorbate's atoms vibrate harmonically on a rigid slab, with imaginary modes and those under 50 cm⁻¹ raised to that, which understates the entropy of what is loosely bound.", "°C": [200, 300, 400], "forward": {"rev-vdW-DF2_zero_point_change_to_the_top_eV": -0.03, "rev-vdW-DF2_prefactor_over_the_top_at_300_°C_per_s": "1.9e+12", "log10_rate_constant_per_s": {"rev-vdW-DF2": [9.5, 10.0, 10.3], "r²SCAN+rVV10": [10.5, 10.9, 11.1], "optB88-vdW": [9.0, 9.6, 10.0], "RPBE": [6.8, 7.8, 8.5], "range": [3.7, 3.1, 2.6], "range_without_RPBE": [1.5, 1.3, 1.1]}}, "backward": {"rev-vdW-DF2_zero_point_change_to_the_top_eV": -0.01, "rev-vdW-DF2_prefactor_over_the_top_at_300_°C_per_s": "7.9e+12", "log10_rate_constant_per_s": {"rev-vdW-DF2": [9.1, 9.8, 10.3], "r²SCAN+rVV10": [7.6, 8.6, 9.2], "optB88-vdW": [9.2, 9.8, 10.3], "RPBE": [9.3, 9.9, 10.4], "range": [1.7, 1.3, 1.2], "range_without_RPBE": [1.6, 1.2, 1.1]}}}, "in_rev-vdW-DF2": {"apart": {"SiHCl*": "Si to 3 Cu", "Cl*": "Cl to 3 Cu", "SiH*": "Si to 3 Cu"}, "along_the_path": {"before": {"eV_against_the_top_on_the_structures_mesh": -0.32, "parting_Si1–Cl3_Å": 2.1, "bonded": "Si to 3 Cu"}, "top": {"eV_against_the_top_on_the_structures_mesh": 0.0, "parting_Si1–Cl3_Å": 2.67, "bonded": "Si to 3 Cu; Cl to 3 Cu"}, "after": {"eV_against_the_top_on_the_structures_mesh": -0.36, "parting_Si1–Cl3_Å": 5.04, "bonded": "Si to 3 Cu; Cl to 3 Cu"}}, "at_the_top": {"bonds_to_the_slab_Å": {"Si1–Cu(s)": [2.23, 2.28, 2.38], "Cl3–Cu(s)": [2.53, 2.58, 2.6]}, "own_bonds_Å": {"Si1–H2": 1.5, "Si1–Cl3": 2.67}, "bader_charge_e": -0.12, "bader_charges_e": {"Si1": 1.02, "H2": -0.6, "Cl3": -0.54}, "work_function_eV": {"clean": 5.02, "with_it": 4.96}, "d_band_centre_of_the_bonded_atoms_when_clean_eV": -2.44, "largest_move_of_a_slab_atom_Å": 0.13, "wavenumbers_cm-1": "104i 49 91 180 191 311 340 554 2104", "structure_Å": "Si1 0.00 0.00 1.69; H2 0.14 0.03 3.18; Cl3 -2.63 0.16 2.12; Cu(s) -1.37 1.01 0.03; Cu(s) -0.11 -1.41 -0.03; Cu(s) 1.19 1.01 0.02; Cu(s) -3.96 0.95 0.04; Cu(s) -2.67 -1.31 0.06"}}, "run_times": ["a search for a fragment's poses with the learned potential PET-MAD (67 atoms): 133 s on 16 vCPUs (Intel Xeon).", "a search for a step's saddles with the learned potential PET-MAD (67 atoms): 474 s on 16 vCPUs (AMD EPYC).", "rev-vdW-DF2 search for a saddle and its ends in our DFT code, with the learned potential PET-MAD choosing the steps (67 atoms): 2,353 s on 16 vCPUs (Intel Xeon).", "rev-vdW-DF2 relaxation of a slab in our DFT code (64 atoms): 33 s on 16 vCPUs (AMD EPYC).", "rev-vdW-DF2 single point on a slab in our DFT code, with a search for lower electronic states, 3 runs (64 to 67 atoms): 61 to 635 s each on 16 vCPUs (AMD EPYC, Intel Xeon).", "r²SCAN+rVV10 single point on a slab in our DFT code, with a search for lower electronic states, 2 runs (64 to 67 atoms): 156 to 396 s each on 16 vCPUs (AMD EPYC, Intel Xeon).", "optB88-vdW single point on a slab in our DFT code, with a search for lower electronic states, 2 runs (64 to 67 atoms): 51 to 72 s each on 16 vCPUs (AMD EPYC).", "RPBE single point on a slab in our DFT code, with a search for lower electronic states, 2 runs (64 to 67 atoms): 42 to 133 s each on 16 vCPUs (AMD EPYC, Intel Xeon).", "searches for saddles and their ends with a learned potential, and not DFT (67 atoms): 21 s on one shared H100.", "rev-vdW-DF2 force constants of an adsorbate by finite differences in our DFT code (67 atoms): 186 s on 16 vCPUs (AMD EPYC)."]}